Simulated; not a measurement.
{"series": "Loss of L from CoCpL as a neutral molecule, in the gas", "what_changes": "the ligand L", "about": "These values are gathered from the members' own records, and the series may have further members that aren't given here. A pair of members is compared in the methods that have both. The methods disagree on it if two put it in opposite orders, each by more than any stated margin, and it's otherwise too close to tell if one is within that margin. Signs are counted likewise. A percentage is null where the mean size is within the margin. Agreement between methods doesn't show that they're right.", "quantities": [{"quantity": "the reaction's enthalpy at 298 K, in kJ/mol", "methods_and_checks": ["Single points, in Gaussian bases, on PBE0-D3(BJ) structures, with shared vibrational and spin–orbit terms. CCSD(T) is in a triple-zeta basis, with MP2's correction to quadruple zeta. A member may never have been made. The check that follows covers only the members that are marked as within it. On 25 measured binding enthalpies of neutral ligands (mostly CO on transition metals, and amines and ethers on group 13), ωB97M-V is off by a mean of 13 kJ/mol (12%), and misses the marks that were set beforehand."], "members": [{"member": "CoCp(cod) (L = cod, 1,5-cyclooctadiene)", "note": "ωB97M-V's reaction energy is 97 kJ/mol below CCSD(T)'s 337 (both electronic), so the main value is unsure. The DFT code warned of CoCp in CCSD(T) (reference not lowest), so that method's value is less sure. Its own record has more doubts.", "ωB97M-V": 228.4, "PBE0-D3(BJ)": 241.3, "r²SCAN-D4": 326.7, "ωB97M(2)": 438.5, "CCSD(T)": 325.0}, {"member": "CoCp(chd) (L = chd, 1,3-cyclohexadiene)", "note": "ωB97M-V's reaction energy is 97 kJ/mol below CCSD(T)'s 327 (both electronic), so the main value is unsure. CCSD(T) is unsure for CoCp(chd), whose T1 diagnostic is 0.042. The DFT code warned of CoCp in CCSD(T) (reference not lowest), so that method's value is less sure. Its own record has more doubts.", "ωB97M-V": 217.3, "PBE0-D3(BJ)": 232.0, "r²SCAN-D4": 311.1, "ωB97M(2)": 423.9, "CCSD(T)": 314.3}, {"member": "CoCp(C4H6) (L = C4H6, butadiene)", "note": "ωB97M-V's reaction energy is 89 kJ/mol below CCSD(T)'s 319 (both electronic), so the main value is unsure. CCSD(T) is unsure for CoCp(C4H6), whose T1 diagnostic is 0.045. The DFT code warned of CoCp in CCSD(T) (reference not lowest), so that method's value is less sure. Its own record has more doubts.", "ωB97M-V": 216.7, "PBE0-D3(BJ)": 230.1, "r²SCAN-D4": 306.8, "ωB97M(2)": 413.7, "CCSD(T)": 305.8}], "agreement": {"margin": 4.0, "all methods": {"on_each_member's_sign": {"agree": 3, "disagree": 0}, "on_each_pair's_order": {"agree": 2, "disagree": 0, "too_close_to_tell": 1}}, "PBE0-D3(BJ) against ωB97M-V": {"on_each_member's_sign": {"agree": 3, "disagree": 0}, "on_each_pair's_order": {"agree": 2, "disagree": 0, "too_close_to_tell": 1}, "mean_difference": 13.7, "mean_absolute_difference_as_percent_of_the_mean_size": 6.2, "mean_absolute_difference_in_changes_between_members_as_percent_of_their_mean_size": 15.4}, "r²SCAN-D4 against ωB97M-V": {"on_each_member's_sign": {"agree": 3, "disagree": 0}, "on_each_pair's_order": {"agree": 2, "disagree": 0, "too_close_to_tell": 1}, "mean_difference": 94.1, "mean_absolute_difference_as_percent_of_the_mean_size": 42.6, "mean_absolute_difference_in_changes_between_members_as_percent_of_their_mean_size": 70.1}, "ωB97M(2) against ωB97M-V": {"on_each_member's_sign": {"agree": 3, "disagree": 0}, "on_each_pair's_order": {"agree": 2, "disagree": 0, "too_close_to_tell": 1}, "mean_difference": 205.0, "mean_absolute_difference_as_percent_of_the_mean_size": 92.6, "mean_absolute_difference_in_changes_between_members_as_percent_of_their_mean_size": 112.0}, "CCSD(T) against ωB97M-V": {"on_each_member's_sign": {"agree": 3, "disagree": 0}, "on_each_pair's_order": {"agree": 2, "disagree": 0, "too_close_to_tell": 1}, "mean_difference": 94.2, "mean_absolute_difference_as_percent_of_the_mean_size": 42.7, "mean_absolute_difference_in_changes_between_members_as_percent_of_their_mean_size": 67.5}}}]}